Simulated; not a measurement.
{"formula": "Mg3Pd2Sn", "space_group": "Cmmm", "property": "optical response and colour of a metal", "method": {"name": "r²SCAN", "program": "dft", "known_error": "In our tests on 21 metals, its reflectance near 633 nm missed the measured one by 4 percentage points in the median, but by 19 to 28 in copper, TiN and AuAl₂, and in an earlier test by 38 in VN."}, "notes": ["The spectrum is that of independent particles, without local fields or spin–orbit coupling. The free electrons' damping isn't calculated, but taken as 0.1 eV. The transitions between bands are smeared by 0.1 eV, and their lifetimes, which would smooth peaks and dips, are left out.", "A reflectance is a flat surface's at normal incidence, and the colour is that of its mirror reflection in daylight. They and ε are means over polarisations. The film is free-standing and has that mean ε, and the sunlight is AM1.5G. The sphere is far smaller than the wavelength, and a value for a range is a mean over photon energy.", "The lowest plasmon is taken as the first energy at which ε₁ rises through zero with an ε₂ under 2, or under 5 if that zero is sharp. The strongest peak of energy loss can lie far higher. Over 8 eV ε₁ often grazes zero, so the plasmon can be many eV wide, and another zero could have counted. Its energy hasn't been tested against measurement."], "caution": "The crystal's structure or ground state is in some doubt; see the notes after the results.", "values": {"unscreened_plasma_energy_of_free_electrons_eV": 5.15, "least_unscreened_plasma_energy_over_polarisations_eV": 3.69, "polarisation_of_plasmon_and_onset": "along a", "lowest_plasmon_eV": 12.79, "interband_onset_eV": null, "reflectance_percent": {"450 nm": 58, "550 nm": 62, "633 nm": 58, "650 nm": 58}, "permittivity_at_633_nm": {"ε1": -3.9, "ε2": 23}, "interband_ε2": {"0.5 eV": 29, "0.75 eV": 38, "1 eV": 42, "1.25 eV": 24, "1.5 eV": 26, "2 eV": 22, "3 eV": 12, "5 eV": 5.4}, "plasmonic_quality_−ε1/ε2_at_633_nm": 0.17, "colour_CIELAB": {"L*": 82, "a*": -3, "b*": 2, "C*": 3}, "sunlight_absorbed_by_an_opaque_piece_percent": 36, "daylight_through_a_10_nm_film_percent": 21, "width_of_hyperbolic_range_eV": 0.0, "absorption_of_a_small_sphere_in_water_um2_per_um3": {"400 to 700 nm": 15, "700 to 1350 nm": 5.2}, "mean_interband_ε2_from_800_to_2500_nm": 32}, "structure": {"cell": {"a": 4.354, "b": 13.162, "c": 3.712}, "sites": [["Mg", "2a", 0, 0, 0], ["Mg", "4j", 0, 0.178, 0.5], ["Pd", "4i", 0, 0.3364, 0], ["Sn", "2c", 0.5, 0, 0.5]], "relaxed_in": "r²SCAN", "starting_structure": "a calculated one from the Alexandria database"}, "ground_state": {"method": "r²SCAN", "program": "dft", "energy_above_hull_meV_per_atom": 70, "magnetic_order": "none"}, "notes_on_the_results": {"notes": ["The free electrons' plasma energy is 5.15 eV (5.8 along a, 3.7 along b and 5.6 along c). The plasmon is given for light polarised along a, where the crystal conducts best. That polarisation's ε₁ first rises through zero at 1.88 eV, but with an ε₂ of 17 that is too damped to count as a plasmon. The lowest zero that is sharp, or has little loss, is the plasmon at 12.79 eV.", "Up to 8 eV, the mean ε₂ of the transitions between bands has a local peak of 50 at 0.9 eV. For light polarised along a, the ε₂ of the transitions between bands is already over 1 at 0.3 eV, the lowest energy that is looked at, so no onset is given. A clear window, in which it stays under 1 just above the plasmon, is looked for only where the plasmon lies under 5 eV.", "At 633 nm, by axis, ε is 0.99 + 18i along a, −7.6 + 30i along b and −5.0 + 21i along c. Depending on the polarisation, it reflects 51% along a, 65% along b and 59% along c, a contrast of 14 points.", "The absorption of a small sphere of it in water has no strong, clear peak between 0.5 and 5 eV, but rises to 95 μm² per μm³ by 5 eV. The sphere's plasmon needs ε₁ near −3.5 and a small ε₂.", "From 0.53 eV to 1.53 eV, ε₁ is negative for one polarisation and positive for another, and that is the widest of several such stretches. But to count as hyperbolic it has to be larger in size than ε₂ in both, and no such range is 0.05 eV wide. Within that stretch it comes nearest at 0.72 eV, where ε is −44 + 37i along a, 31 + 36i along b and −18 + 50i along c.", "The remaining notes are on the crystal's structure and ground state.", "Another structure of this formula, one from Alexandria in space group P4/mmm, lies 28 meV per atom below the crystal."]}, "run_times": {"this_property": ["r²SCAN single point with independent-particle optics (6 atoms, 576 k-points, 288-point k-mesh for the optics, 83 bands, k·p interpolation between the k-points): 99 s on 4 vCPUs (Intel Xeon)."]}}